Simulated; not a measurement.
{"formula": "TbAs", "space_group": "Fm-3m", "property": "Seebeck coefficient against doping and temperature", "of": {"carriers": "electrons"}, "method": {"name": "Boltzmann equation at a constant relaxation time, on HSE06's bands without spin–orbit coupling, as our own script fitted them to its levels and r²SCAN's", "program": "Our DFT code and BoltzTraP2 26.3.1", "known_error": "In our tests on five undoped semimetals at 300 K, it had the wrong sign in two, and missed the measured coefficients by 8 to 79 μV/K, while it gave another, Fe₂VAl, a false gap of about 1 eV. In later tests with our DFT code on ScAs and WSi₂, whose bands overlap by over 1 eV, it had the right signs, and missed their small coefficients by up to 7 μV/K. Our only test on a doped crystal whose bands overlap by over 0.1 eV in r²SCAN was Cu₃SbSe₄, which is really a semiconductor, and there it missed measured coefficients by up to 370 μV/K. Those tests were with spin–orbit coupling."}, "notes": ["Each mass is that of one parabolic band with as many electrons and the same conductivity or Seebeck coefficient. Those are of the electrons alone, and count the undoped crystal's own among them.", "While one sign of carrier conducts, the coefficient depends on how the relaxation time changes with energy, and not on its length. The second set of values has scattering in proportion to the density of states, which in doped crystals missed measurements by more, nearly always falling short, and sometimes had the wrong sign. Among undoped semimetals it had the measured sign in CoSi, NbP, NbAs, TaAs and ScAs, but on r²SCAN's bands not in Fe₂VAl.", "Doping only moves the Fermi level in the static crystal's bands, which is crude at 10²¹ per cm³. Phonon drag and polarons are left out, and whether the crystal can be so doped or so heated isn't calculated.", "The remaining notes are on the crystal's structure and ground state.", "Tb is calculated as trivalent, with its 4f electrons held in the core, so their moment and levels are left out. Its PAW file is pslibrary's, regenerated with an added f projector that was set by agreement with VASP."], "caution": "Some of these results are doubtful; see the notes after them.", "values": {"net_doping_per_cm3": [1e+18, 1e+19, 1e+20, 1e+21], "seebeck_coefficient_microvolt_per_K": {"300 K": [-6, -6, -7, -13], "600 K": [-10, -10, -12, -25], "900 K": [-13, -13, -17, -36]}, "seebeck_coefficient_with_scattering_by_density_of_states_microvolt_per_K": {"300 K": [-6, -6, -5, -9], "600 K": [-8, -8, -9, -14], "900 K": [-9, -9, -11, -17]}, "conductivity_over_relaxation_time_1e18_per_ohm_m_s": {"300 K": [78, 78, 80, 120], "600 K": [79, 79, 81, 120], "900 K": [82, 82, 84, 120]}, "undoped_seebeck_coefficient_microvolt_per_K": {"300 K": -6, "600 K": -10, "900 K": -13}, "undoped_seebeck_coefficient_with_scattering_by_density_of_states_microvolt_per_K": {"300 K": -6, "600 K": -8, "900 K": -9}, "undoped_conductivity_over_relaxation_time_1e18_per_ohm_m_s": {"300 K": 78, "600 K": 79, "900 K": 82}, "undoped_carriers_of_each_sign_per_cm3": {"300 K": 2.7e+20, "600 K": 2.8e+20, "900 K": 3e+20}, "fermi_level_above_the_conduction_band_bottom_eV": {"300 K": [0.32, 0.33, 0.36, 0.65], "600 K": [0.32, 0.33, 0.36, 0.65], "900 K": [0.32, 0.33, 0.36, 0.65]}, "conductivity_mass_in_electron_masses": {"300 K": [0.17, 0.17, 0.18, 0.24], "600 K": [0.18, 0.18, 0.19, 0.25], "900 K": [0.19, 0.19, 0.19, 0.25]}, "seebeck_mass_in_electron_masses": {"300 K": [0.44, 0.44, 0.45, 0.53], "600 K": [0.44, 0.45, 0.45, 0.54], "900 K": [0.46, 0.46, 0.47, 0.55]}, "highest_power_factor_over_relaxation_time_1e10_W_per_m_K2_s": {"300 K": 2.0, "600 K": 7.7, "900 K": 16}, "doping_at_that_power_factor_per_cm3": {"300 K": 1e+21, "600 K": 1e+21, "900 K": 1e+21}, "seebeck_coefficient_at_that_power_factor_microvolt_per_K": {"300 K": -13, "600 K": -25, "900 K": -36}, "overlap_of_these_bands_eV": 0.7}, "structure": {"cell": {"a": 5.835}, "sites": [["Tb", "4a", 0, 0, 0], ["As", "4b", 0.5, 0.5, 0.5]], "relaxed_in": "r²SCAN", "starting_structure": "a measured one from the Crystallography Open Database"}, "ground_state": {"method": "r²SCAN", "program": "our DFT code", "energy_above_hull_meV_per_atom": 0, "magnetic_order_without_4f_moments": "none"}, "notes_on_the_results": {"notes": ["The bands are r²SCAN's, corrected by a fit to HSE06's own levels at 58 k-points. Near the edges the fit misses a point that is left out of it by about 2 meV, on average.", "The bands have an overlap of 0.70 eV, against an overlap of 0.72 eV in r²SCAN. A narrow gap or an overlap can change much with the method, and these results with it. The 4f electrons of Tb are held in the core. That leaves out their moments, which would scatter the carriers, and their levels, which may lie in the gap and trap them.", "Within 0.3 eV of their bottom, the conduction bands have minima at X (3 valleys). Valleys with a barrier of under 15 meV between them count as one.", "These bands leave out spin–orbit coupling, which our DFT code can't give with the PAW files that we made to hold 4f in the core. It would change the coefficient wherever it splits or moves a band's edge. In VASP's r²SCAN, the bands have an overlap of 0.84 eV with it, and an overlap of 0.69 eV without.", "BoltzTraP2 interpolated the bands from 463 k-points that symmetry leaves distinct, and misses further points in and around the overlap by about 3 meV.", "If the real crystal has a gap, even HSE06 may leave it too narrow or closed, since the structure was relaxed without one, which can move the bonds that set it.", "The undoped crystal's own electrons and holes change the coefficient by 10 μV/K or more up to 10²⁰ per cm³ at 300 K, up to 10²⁰ at 600 K and up to 10²¹ at 900 K, and the second set's often at heavier doping and lower temperature too. Those values hang on the overlap, and on giving electrons and holes the same relaxation time.", "The undoped values hang on the overlap, and the coefficient above all on the assumption that electrons and holes have the same relaxation time.", "The highest power factor is sought among the dopings of 10¹⁷ to 10²¹ per cm³ that give the coefficient the carriers' own sign, and leave the Fermi level within 0.5 eV of the overlap. At 300, 600 and 900 K it is still rising at one of those limits. At 300, 600 and 900 K its coefficient is under 100 μV/K in size, so the carriers' own conduction of heat would leave a poor thermoelectric."]}, "run_times": {"this_property": ["Our DFT code, r²SCAN single point with band energies, 6 runs (2 atoms, 1,024 k-points): from 4 s (bands at 10 k-points) to 8 s (bands at 162 k-points) on 4 vCPUs (AMD EPYC), summing to 34 s.", "Gaussian-process model of a hybrid's correction to the bands, 3 runs: 2 to 3 s each on 4 vCPUs (AMD EPYC), summing to 7 s.", "Our DFT code, HSE06 single point with band energies, 2 runs (2 atoms, 5×5×5 k-mesh, light settings): 34 s (bands at 20 k-points) and 43 s (bands at 28 k-points) on 16 vCPUs (AMD EPYC).", "BoltzTraP2, band interpolation and Boltzmann transport (2 atoms, 4 bands, 463 irreducible k-points): 31 s on 4 vCPUs (AMD EPYC).", "BoltzTraP2, band interpolation and search for valleys (2 atoms, 4 bands, 463 irreducible k-points): 37 s on 4 vCPUs (AMD EPYC).", "Together these used 28 vCPU-minutes."]}}